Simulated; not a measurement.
{"formula": "CaSb2H2F14", "space_group": "P2_1/c", "property": "refractive index and optical absorption", "method": {"name": "r²SCAN by independent particles, moved to HSE06's gap, without excitons, local fields, phonons or spin–orbit coupling", "program": "dft", "known_error": "In our tests on 54 crystals with direct gaps over 1.2 eV, it missed the refractive index measured below the gap by 3% on average, while Abbe numbers were about a quarter too high, and absorption near the edge was often only half the measured."}, "notes": ["If p, d or f levels of Sb form a band edge, spin–orbit coupling mixes them, which can brighten a weak or forbidden transition, though not one that parity forbids.", "The onsets rest on HSE06's gap, which is too narrow in such halides, and leave out excitons, which lower a real edge and so take back part of that error. In our tests on five, that gap lay from 1.5 eV under the measured edge of absorption to 0.3 above it.", "The remaining notes are on the crystal's structure and ground state.", "The gap of a halide in r²SCAN is typically 25 to 35% too narrow, by our tests."], "values": {"refractive_index_at_long_wavelengths": 1.39, "electronic_permittivity": 1.94, "refractive_index_at_589_nm": 1.4, "refractive_index_at_589_nm_by_polarisation": {"nearly perpendicular to the ab plane": 1.39, "along b": 1.4, "at 10° from a": 1.41}, "birefringence_at_long_wavelengths": 0.013, "birefringence_at_589_nm": 0.014, "abbe_number": 90, "onset_of_direct_absorption_at_1_per_μm_eV": 7.9, "onset_above_band_gap_eV": 0.37, "onset_of_direct_absorption_at_10_per_μm_eV": 8.39, "direct_absorption_at_589_nm_per_μm": 0, "efficiency_of_an_ideal_solar_cell_0.5_μm_thick_by_direct_absorption_percent": 0.0}, "structure": {"cell": {"a": 9.206, "b": 10.904, "c": 12.252, "beta": 119.14}, "sites": [["Ca", "4e", 0.1127, 0.2492, 0.2903], ["Sb", "2a", 0, 0, 0], ["Sb", "2c", 0, 0, 0.5], ["Sb", "4e", 0.406, 0.7167, 0.4113], ["H", "4e", 0.3263, -0.0032, 0.3648], ["H", "4e", 0.4058, 0.245, 0.734], ["F", "4e", 0.0028, 0.1411, 0.0941], ["F", "4e", 0.0147, 0.0907, 0.6393], ["F", "4e", 0.0457, 0.145, 0.4337], ["F", "4e", 0.0474, 0.0983, 0.8921], ["F", "4e", 0.1776, 0.7491, 0.2947], ["F", "4e", 0.227, 0.521, 0.6065], ["F", "4e", 0.2264, 0.5336, 0.0891], ["F", "4e", 0.2487, 0.0638, 0.3386], ["F", "4e", 0.3055, 0.2111, 0.7271], ["F", "4e", 0.3602, 0.201, 0.9782], ["F", "4e", 0.3585, 0.5496, 0.4005], ["F", "4e", 0.3686, 0.7405, 0.5459], ["F", "4e", 0.4437, 0.6101, 0.9078], ["F", "4e", 0.4515, 0.7008, 0.2766]], "relaxed_in": "r²SCAN", "starting_structure": "a measured one from the Crystallography Open Database"}, "ground_state": {"method": "r²SCAN", "program": "dft", "energy_above_hull_meV_per_atom": 0, "magnetic_order": "none"}, "notes_on_the_results": {"notes": ["Every transition is moved up by 1.49 eV, which makes the least direct gap 7.54 eV, as in HSE06. That is also its band gap, to within 0.02 eV.", "The transition across r²SCAN's least direct gap, at Γ, is forbidden or nearly so: its Kane energy 2|p|²/m is under 0.01 eV. The first transition at that point whose mean Kane energy is 1 eV or more lies 1.32 eV higher.", "Direct absorption that is under 1 per μm, but can still matter in a thick piece, begins at the least direct gap of 7.54 eV.", "The polarisations' onsets lie close together: their spread, from where one reaches 1 per μm to where all do, is 0.07 eV.", "Up to 15 eV, the mean ε₂, smoothed by 0.1 eV, has peaks of 1.2 at 9.0 eV, 1.8 at 12.2 eV and 2.0 at 14.0 eV."]}, "run_times": {"this_property": ["HSE06 single point with band energies (76 atoms, 6 k-points, bands at 6 k-points): 55 s on 32 vCPUs (AMD EPYC).", "r²SCAN single point with independent-particle optics (76 atoms, 20 k-points, 543 bands, k·p interpolation between the k-points): 3.6 min on 16 vCPUs (Intel Xeon).", "r²SCAN single point with independent-particle optics (76 atoms, 20 k-points, 1 k-point for the optics, 176 empty bands): 34 s on 16 vCPUs (AMD EPYC).", "Together these used 96 vCPU-minutes."]}}